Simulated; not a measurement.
{"formula": "Ca2Ir3PtSn4", "space_group": "P-4m2", "property": "Mössbauer parameters", "of": {"nucleus": "119Sn"}, "method": {"name": "r²SCAN", "program": "dft", "known_error": "In our tests its isomer shifts missed 27 measured ones by 0.12 mm/s on average, and its splittings were typically a quarter off, and too large for tin(II)."}, "notes": ["The parameters are for atoms at rest. Velocities are for the γ ray of 23.87 keV. The splitting has the sign of eQVzz, for the excited level's tabulated quadrupole moment Q of −132 mb (Stone, IAEA, INDC(NDS)-0833, 2021). A site's number counts its element's sites in the structure's order.", "The isomer shift is against CaSnO₃ or SnO₂, from the density at the nucleus by a straight line that is fitted to the measured shifts of 27 sites. How well it ranks similar crystals hasn't been tested.", "Spin–orbit coupling is left out, which can move the gradients at and beside Ir, Pt and Sn. In our tests it moved some heavy elements' by next to nothing, and Bi's in Bi₂Se₃ by over half."], "values": {"sites": {"Sn1": {"isomer_shift_mm_per_s": 1.54, "quadrupole_splitting_mm_per_s": 0.69, "Vzz_1e21_V_per_m2": -8.28, "asymmetry": 0, "Vzz_axis": "along c"}, "Sn2": {"isomer_shift_mm_per_s": 1.54, "quadrupole_splitting_mm_per_s": 0.7, "Vzz_1e21_V_per_m2": -8.39, "asymmetry": 0, "Vzz_axis": "along c"}, "Sn3": {"isomer_shift_mm_per_s": 1.57, "quadrupole_splitting_mm_per_s": 1.01, "Vzz_1e21_V_per_m2": -11.5, "asymmetry": 0.61, "Vzz_axis": "along c (towards a neighbouring Ir)"}}, "mean_isomer_shift_mm_per_s": 1.55}, "structure": {"cell": {"a": 4.38, "c": 11.207}, "sites": [["Ca", "2g", 0, 0.5, 0.2494], ["Ir", "1a", 0, 0, 0], ["Ir", "2g", 0, 0.5, 0.6342], ["Pt", "1b", 0.5, 0.5, 0], ["Sn", "1c", 0.5, 0.5, 0.5], ["Sn", "1d", 0, 0, 0.5], ["Sn", "2g", 0, 0.5, 0.8657]], "relaxed_in": "r²SCAN", "starting_structure": "a calculated one from the Alexandria database"}, "ground_state": {"method": "r²SCAN", "program": "dft", "energy_above_hull_meV_per_atom": 75, "magnetic_order": "none"}, "notes_on_the_results": {"notes": ["By Löwdin's projections, Sn1's valence shell holds 1.34 s and 2.72 p electrons, of which the p orbital along the axis of Vzz holds 1.03 electrons, and the two across it 0.84 each on average; Sn2's valence shell holds 1.34 s and 2.71 p electrons, of which the p orbital along the axis of Vzz holds 1.03 electrons, and the two across it 0.84 each on average; Sn3's valence shell holds 1.41 s and 2.92 p electrons, of which the p orbital along the axis of Vzz holds 1.01 electrons, and the two across it 0.95 each on average. These counts move charge from anions to cations, so they compare only between sites with like neighbours, and to about 0.03 electron. In our tests an imbalance of under 0.2 electron followed the gradient poorly. In a few test crystals an s electron was worth about +3.6 mm/s of shift, and a p electron −0.4."]}, "run_times": {"this_property": ["r²SCAN single point with electric field gradients (10 atoms, 1,960 k-points): 29 s on 16 vCPUs (AMD EPYC).", "r²SCAN single point with electric field gradients (10 atoms, 864 k-points): 50 s on 4 vCPUs (AMD EPYC).", "r²SCAN single point (10 atoms, 384 k-points): 55 s on 4 vCPUs (Intel Xeon).", "Together these used 15 vCPU-minutes."]}}